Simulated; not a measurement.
{"property": "capture of carriers at a defect's level", "host": "3C-SiC", "formula": "SiC", "space_group": "F-43m", "defect": "Co on a site of Si", "symbol": "Co_Si", "level": "(-1/-2)", "series": ["Capture at the levels of Co_Si in 3C-SiC", "Capture at the (-1/-2) level of Co_Si in 3C-SiC, alone and with a neighbouring defect", "Capture at the (-1/-2) level of defects on a site of Si in 3C-SiC", "Capture at the (-1/-2) level of Co on a group-IV site, in several hosts"], "method": "Every value is calculated by DFT, and not measured, in our plane-wave PAW DFT code. Each is under its method's name: the screened hybrid HSE06; DD-r²SCAN, which is r²SCAN with a share of 1/ε∞ = 0.153 of unscreened exact exchange; the middle-range hybrid HISS; or plain r²SCAN, whose gap is too narrow. The cell has 216 sites, on r²SCAN's lattice, with a shifted 2×2×2 k-mesh and smooth cutoffs centred on 390 eV (HSE06 and HISS) and 510 eV (DD-r²SCAN and r²SCAN). Each charge's start came from a search of many sites, shapes and spins in r²SCAN and HSE06. HSE06 relaxed those starts. To find two states that a downhill path joins, one charge's structure is then given the other charge and relaxed. Each method relaxed both states at those spins, and followed each along the line through the minima, with closed shells kept unpolarised. Lower electronic states were searched for at both minima's structures, and not at the other points. The points take a looser SCF tolerance than the default, which moved a test's energy by under 0.2 meV. Where the carrier leaves its orbital on the defect, the difference of the two curves is extended as a straight line. Levels have Kumagai and Oba's correction (Phys. Rev. B 89, 195205), and count from that method's own band edges. The ions beyond the cell are added, as a second vibration that a point charge displaces, to the relaxation energies, Huang–Rhys factors, light, barriers and cross-sections. Cross-sections follow Alkauskas, Yan and Van de Walle (Phys. Rev. B 90, 075202), on each method's anharmonic curves. All take HSE06's electron–phonon coupling with the bands within 26 meV of the edge, uncorrected for the cell's charge, and a point charge's Sommerfeld factor at HSE06's harmonic mean mass. That analysis is by our own code. There is no spin–orbit coupling, dispersion term, vibrational entropy or narrowing of the gap by vibrations.", "lab_check": {"result": "This kind missed most of the marks that were set before it was compared with measurements. Only its levels passed. The figures are HSE06's, mostly for Si, Ge and GaN, and no gate oxide or silicon nitride was checked.", "levels": "Passed in HSE06 and DD-r²SCAN, and missed in the other two. 55 of 57 were found, and missed by 0.13 eV on average (10% of the gap), and by up to 0.67. DD-r²SCAN's missed by 0.13, HISS's by 0.18 and r²SCAN's by 0.28. Differences within a host missed by 0.14 eV, which is 90% of their mean size, though those over 0.2 eV had the right sign in 93% of pairs. The only three in oxides (Ga₂O₃ and ZnO) were all about 0.4 eV too shallow (34 to 71% of their depth). HSE06's gaps of GaN and AlN are 8% too narrow, and the other hybrids' 5 to 16% too wide. Oxides' gaps may be further off.", "relaxation_energies": "Missed. 20 were too large by 0.17 eV on average (53% of the measured mean), as an offset and not a factor, and the other hybrids' were larger still. In GaN about 0.07 eV of that comes from how the measured ones are defined. Changes within a host were good to 28%, and those over 0.1 eV had the right sign in 96% of pairs. Ten phonon energies were 37% too low, largely as they leave out the ions beyond the cell.", "light": "Missed. All 16 energies were too low, by 0.45 eV on average (17%; DD-r²SCAN's missed by 12% and HISS's by 11%) and by up to 1.3 in ZnO, though changes over 0.2 eV within a host all had the right sign. Ten widths in GaN were within 11% on average, but their order was unreliable.", "cross_sections": "Missed badly. 30 of 44 got a value. The 16 that release under three times their relaxation energy were off by a median factor of 10, and by up to 10⁵. The other 14 were off by a median factor of about 6,000, and by up to 10¹⁰ or more, nearly all too low, as were all 7 at attractive centres.", "barriers": "Missed. The cross-sections' own had a value for only 11, which missed by 0.02 eV on average, or as much as their size. Of the 16 classical barriers on the curves, 8 were under 0.1 eV, and the rest were 0.12 to 2.3 eV. So a high barrier or a small cross-section here doesn't show that the real capture is slow."}, "known_error": "A random sample, of 69 levels of 25 defects, was repeated in HSE06 in a cell about twice as large, at one k-point. In gaps over 2 eV the levels moved by 0.3% of the gap on average, the relaxation energies by 1.5% of their mean and the barriers by 5% of theirs. In narrower gaps those were 1.3%, 7% and 27%, the last mostly in a few cases. Cross-sections typically moved under twofold, but at worst by over 10⁵ (in Ge). By the later, fuller set of those repeats, about one in nine distances between the minima, and one in seven Huang–Rhys factors, moved by 10% or more. Searching 26 crossings in all coordinates changed their barriers by about 20% of their mean, and lowered 5 by over 0.1 eV. In a small cell, VASP's HSE06 repeated 172 sums of the two relaxation energies to 0.3% of their mean in the wider gaps, and to 0.5% in the narrower. In one more it ended in another electronic state, and was 55% higher. A barrier that rests on an extended curve is rough. Searching 47 defects again, with three times the random moves, found a state that was over 0.1 eV lower at 5 of their 154 stable charges (3%), all in oxides.", "definitions": "Q is the mass-weighted distance along the straight line from the higher charge's minimum (x = 0) to the lower's (x = 1). A charge's relaxation energy is its energy at the other's structure above its own minimum. Its phonon energy is from the cell's curvature along Q about that minimum, and its Huang–Rhys factor counts the phonons in its relaxation. A barrier on the curves is the least classical energy at which the two states meet, with the carrier at its band's edge. Tunnelling or a crossing off the line can make a real activation energy far lower, and a repulsive centre's field adds to it. Marcus's is (released − λ)²/4λ, for the mean relaxation energy λ, where the two are within twofold. A capture is inverted if it releases more than the final charge's relaxation energy. Light's energies are vertical ones, between the level and that band's edge. They're given where they lie in the gap and both charges keep the carrier on the defect, and don't show that it glows. A width is at half height, for a Gaussian. It takes one vibration along the line for all those in the cell, and so is narrower than they would give wherever soft and stiff ones both take part. A cross-section is for direct capture by many phonons alone, into one final structure, and is the coefficient over √(3kT/m), with the density-of-states mass. It leaves out capture through excited or hydrogen-like states, other vibrations, Auger capture and light, so a real one can be far larger. The carrier is taken to be in its band, though many oxides trap holes by themselves. A host's atom between the sites, with an empty site beside it, has sometimes just swung aside by about 1 Å, with its bonds whole. A small v is a vacancy.", "notes_with_values_in_HSE06_unless_they_name_another_method": ["Some of these results are doubtful; see the notes after them."], "band_gap_eV": {"HSE06": 2.23, "DD-r²SCAN": 2.6, "HISS": 2.75, "r²SCAN": 1.72}, "level_above_valence_band_eV": {"HSE06": 1.94, "DD-r²SCAN": 2.12, "HISS": 2.05, "r²SCAN": 1.71}, "distance_between_the_minima_u½Å": {"HSE06": 0.47, "DD-r²SCAN": 0.48, "HISS": 0.5, "r²SCAN": 0.42}, "longest_move_of_an_atom_Å": {"HSE06": 0.04, "DD-r²SCAN": 0.04, "HISS": 0.04, "r²SCAN": 0.02}, "part_of_each_relaxation_energy_from_ions_beyond_the_cell_eV": 0.08, "states": [{"charge": -1, "net_spin_μB": 4, "structure_in_HSE06": "One Co lies on a 4-fold site of Si, with 4 C at 1.99 Å.", "relaxation_energy_eV": {"HSE06": 0.25, "DD-r²SCAN": 0.25, "HISS": 0.29, "r²SCAN": 0.2}, "phonon_energy_meV": {"HSE06": 81, "DD-r²SCAN": 79, "HISS": 84, "r²SCAN": 76}, "Huang_Rhys_factor": {"HSE06": 2.8, "DD-r²SCAN": 2.9, "HISS": 3.2, "r²SCAN": 2.3}}, {"charge": -2, "net_spin_μB": 3, "structure_in_HSE06": "One Co lies on a 4-fold site of Si, with 4 C at 2.02 Å.", "relaxation_energy_eV": {"HSE06": 0.25, "DD-r²SCAN": 0.25, "HISS": 0.29, "r²SCAN": 0.2}, "phonon_energy_meV": {"HSE06": 81, "DD-r²SCAN": 80, "HISS": 84, "r²SCAN": 76}, "Huang_Rhys_factor": {"HSE06": 2.7, "DD-r²SCAN": 2.8, "HISS": 3.2, "r²SCAN": 2.2}}], "electron_capture": {"reaction": "Co_Si(-1) + e⁻ → Co_Si(-2)", "centre": "repulsive", "energy_released_eV": {"HSE06": 0.28, "DD-r²SCAN": 0.49, "HISS": 0.7, "r²SCAN": 0.01}, "barrier_on_the_curves_eV": {"HSE06": 0.0, "DD-r²SCAN": 0.06, "r²SCAN": 0.05}, "Marcus's_barrier_eV": {"HSE06": 0.0, "DD-r²SCAN": 0.05, "HISS": 0.14, "r²SCAN": 0.05}, "emitted_light_eV": {"DD-r²SCAN": 0.23, "HISS": 0.41}, "absorbed_light_that_frees_the_carrier_eV": {"HSE06": 0.54, "DD-r²SCAN": 0.74, "HISS": 0.99, "r²SCAN": 0.21}, "doubts_on_the_cross_section": "The coupling along the line is very weak, as it is where symmetry forbids it, so other vibrations, or a band just past the edge, may carry the capture.", "direct_multiphonon_cross_section_at_300_K_cm²": {"HSE06": 5.2e-23, "DD-r²SCAN": 3.1e-23, "HISS": 1.1e-23, "r²SCAN": 8.3e-24}, "its_range_among_the_hybrids_in_decades": 0.7, "in_HSE06": {"coupling_eV_per_u½Å": 0.0001, "coupling_taken_at": "Co_Si(-2)", "Sommerfeld_factor_at_300_K": 0.018, "coefficient_at_300_K_cm³_per_s": 1.1e-15, "cross_section_cm²": {"150 K": 1.7e-23, "450 K": 8.2e-23}, "its_activation_energy_near_300_K_eV": 0.03}}, "hole_capture": {"reaction": "Co_Si(-2) + h⁺ → Co_Si(-1)", "centre": "attractive", "energy_released_eV": {"HSE06": 1.94, "DD-r²SCAN": 2.12, "HISS": 2.05, "r²SCAN": 1.71}, "barrier_rests_on_an_extended_curve_in": "HSE06 and HISS", "barrier_on_the_curves_eV": {"HSE06": "over 2.5", "DD-r²SCAN": "over 2.5", "HISS": "over 2.5", "r²SCAN": "over 2.5"}, "Marcus's_barrier_eV": {"HSE06": "over 2.5", "DD-r²SCAN": "over 2.5", "HISS": "over 2.5", "r²SCAN": "over 2.5"}, "emitted_light_eV": {"HSE06": 1.69, "DD-r²SCAN": 1.86, "HISS": 1.76, "r²SCAN": 1.51}, "its_width_at_0_K_eV": {"HSE06": 0.36, "DD-r²SCAN": 0.36, "HISS": 0.39, "r²SCAN": 0.33}, "absorbed_light_that_frees_the_carrier_eV": {"HSE06": 2.19, "DD-r²SCAN": 2.37, "HISS": 2.34}, "doubts_on_the_cross_section": "In HSE06 the capture releases over three times its relaxation energy, where one vibration gives far too little, and other routes usually take over. The coupling along the line is very weak, as it is where symmetry forbids it, so other vibrations, or a band just past the edge, may carry the capture. An attractive centre often captures much faster through its hydrogen-like states.", "direct_multiphonon_cross_section_at_300_K_cm²": {"HSE06": "under 1e-24", "DD-r²SCAN": "under 1e-24", "HISS": "under 1e-24", "r²SCAN": "under 1e-24"}, "in_HSE06": {"coupling_eV_per_u½Å": 0.0013, "coupling_taken_at": "Co_Si(-1)", "Sommerfeld_factor_at_300_K": 22.0}}, "agreement_between_methods": {"the_level_lies": {"in the gap's upper half": "HSE06, DD-r²SCAN, HISS and r²SCAN"}, "the_lower_barrier_on_the_curves_is": {"the electron's": "HSE06, DD-r²SCAN, HISS and r²SCAN"}, "the_electron's_capture_is": {"inverted": "HSE06, DD-r²SCAN and HISS", "not inverted": "r²SCAN"}, "the_hole's_capture_is": {"inverted": "HSE06, DD-r²SCAN, HISS and r²SCAN"}, "range_of_λ_among_the_hybrids_as_percent_of_its_mean": 15}, "atoms_in_HSE06": {"orbital_that_takes_the_carrier": "By Löwdin's projections at x = 0.5 and one k-point, which can make like atoms differ, it has 92% on Co1 (mostly d), and 0% on the half of the atoms that is furthest from the defect.", "bonds_and_near_distances_that_change_most_Å_from_-1_to_-2": ["C1–Co1 1.989 → 2.022", "C2–Co1 1.989 → 2.022", "C3–Co1 1.989 → 2.022", "C4–Co1 1.989 → 2.022", "Si1–C1 1.853 → 1.822", "C4–Si2 1.853 → 1.822"], "columns": "atom | place at x = 0, in Å from the defect's middle | move to x = 1, in Å | moments at x = 0 and 1, in μB | Bader charges likewise", "nearest_atoms": ["Co1 | 0.00 0.00 0.00 | 0.00 0.00 0.00 | 2.79 2.39 | 1.05 0.90", "C1 | -1.14 -1.14 1.16 | -0.03 -0.03 0.01 | 0.14 0.05 | -2.58 -2.69", "C2 | 1.14 -1.14 -1.16 | 0.03 -0.03 -0.01 | 0.14 0.05 | -2.58 -2.69", "C3 | -1.14 1.14 -1.16 | -0.03 0.03 -0.01 | 0.14 0.05 | -2.58 -2.69", "C4 | 1.14 1.14 1.16 | 0.03 0.03 0.01 | 0.14 0.05 | -2.58 -2.69", "Si1 | -2.17 -2.17 0.01 | 0.00 0.00 0.01 | 0.03 0.02 | 2.85 2.86", "Si2 | 2.17 2.17 0.01 | 0.00 0.00 0.01 | 0.03 0.02 | 2.85 2.86"]}, "curves_in_HSE06": {"columns": "x | Q in u½Å | the cell's energy in eV above its own minimum, of Co_Si(-1) | of Co_Si(-2). Brackets mark a point that the curve leaves out, as one charge's electrons are changing their state there or before it, and a dash one that wasn't obtained.", "points": ["-3.95 | -1.84 | 2.596 | (3.554)", "-2.89 | -1.35 | 1.397 | 2.427", "-1.88 | -0.88 | 0.598 | 1.364", "-0.91 | -0.42 | 0.139 | 0.605", "0.00 | 0.00 | 0.000 | 0.169", "0.25 | 0.12 | 0.011 | 0.095", "0.50 | 0.23 | 0.043 | 0.043", "0.75 | 0.35 | 0.096 | 0.011", "1.00 | 0.47 | 0.171 | 0.000", "1.91 | 0.89 | 0.625 | 0.142", "2.86 | 1.33 | (1.358) | 0.604", "3.82 | 1.78 | – | 1.404", "4.82 | 2.24 | – | 2.604"]}, "host_crystal": {"primitive_cell_Å": ["2.1783 -2.1783 0.0000", "-2.1783 0.0000 -2.1783", "2.1783 2.1783 0.0000"], "supercell_matrix": [[-3, 0, 3], [-3, 0, -3], [-3, -6, -3]], "nearest_image_Å": 13.1, "means_over_directions_in_r²SCAN": {"optical_permittivity": 6.55, "static_permittivity": 9.86, "mean_longitudinal_optical_phonon_meV": 121}, "masses_of_one_band_and_valley_in_HSE06": {"electron": {"density_of_states": 0.32, "harmonic_mean": 0.28}, "hole": {"density_of_states": 1.7, "harmonic_mean": 0.46}}}, "notes_on_the_results": {"notes_with_values_in_HSE06_unless_they_name_another_method": ["In the search for starts Co_Si(-1) had another spin within 0.1 eV, so its spin is undecided."]}, "run_times": ["HSE06 relaxation and search for lower electronic states in our DFT code, 3 runs (216 atoms): 38 to 130 s each on one H100.", "HSE06 in our DFT code: both charges' relaxations, the points of both curves, and the searches for lower electronic states (216 atoms): 511 s on one H100.", "HSE06 relaxation of the perfect supercell, and band edges in the primitive cell, in our DFT code (216 atoms): 14 s on one H200.", "HSE06 electron–phonon couplings with the band edges in our DFT code (216 atoms): 256 s on one H100.", "DD-r²SCAN in our DFT code: both charges' relaxations, the points of both curves, and the searches for lower electronic states (216 atoms): 700 s on one H100.", "DD-r²SCAN relaxation of the perfect supercell, and band edges in the primitive cell, in our DFT code (216 atoms): 21 s on one H100.", "HISS in our DFT code: both charges' relaxations, the points of both curves, and the searches for lower electronic states (216 atoms): 649 s on one H100.", "HISS relaxation of the perfect supercell, and band edges in the primitive cell, in our DFT code (216 atoms): 27 s on one H200.", "r²SCAN in our DFT code: both charges' relaxations, the points of both curves, and the searches for lower electronic states (216 atoms): 2,818 s on 32 vCPUs (AMD EPYC 9755).", "r²SCAN relaxation of the perfect supercell, and band edges in the primitive cell, in our DFT code (216 atoms): 54 s on 32 vCPUs (AMD EPYC 9755)."]}